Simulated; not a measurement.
{"formula": "Cu2Se3", "space_group": "Fdd2", "property": "surface energy and work function", "of": {"face": "(1 0 0)", "termination": "Cu, with Se at 0.96 Å beneath it as cut"}, "method": {"name": "r²SCAN on a slab", "program": "dft", "known_error": "In our r²SCAN tests, work functions were 0.2 eV too low on average and up to 0.7 (37 faces of 16 crystals), and five elements' mean surface energies within 21% of measurement; compounds' are untested."}, "notes": ["The surface stress is rough: in our test on one face of a metal, it went from 0.8 to 1.9 N/m with the mesh and the thickness.", "The cut isn't flat, but goes round some atoms.", "The cut breaks 10.6 Cu–Se (2.34 to 2.49 Å) and 5.3 Se–Se (2.68 Å) bonds per nm², besides 5.3 Cu–Se (3.41 Å) contacts, for the two new faces together.", "The slab is bare and stoichiometric. A learned potential (PET-OMat) chose its cut and starting positions, from which r²SCAN relaxed it, with its middle held. A reconstruction may have been missed, and no other thickness was tried."], "caution": "Some of these results are doubtful; see the notes after them.", "structure": {"cell": {"a": 11.18, "b": 17.885, "c": 4.232}, "sites": [["Cu", "16b", 0.11, 0.1975, 0], ["Se", "8a", 0, 0, 0.0953], ["Se", "16b", 0.0542, 0.3258, 0.1731]], "relaxed_in": "r²SCAN", "starting_structure": "a calculated one from the Alexandria database", "slab": {"atoms": 30, "thickness_A": 16.8, "surface_cell": {"a": 4.23, "b": 9.19, "gamma": 103.3}}}, "values": {"surface_energy_J_per_m2": 0.36, "work_function_eV": 4.91, "tensile_surface_stress_averaged_over_directions_N_per_m": 1.2, "outer_atoms_move_out_from_slab_middle_A": {"Cu": -1.83}}, "ground_state": {"method": "r²SCAN", "program": "dft", "energy_above_hull_meV_per_atom": 99, "magnetic_order": "none"}, "notes_on_the_results": {"notes": ["Relaxing forms new Cu–Se bonds of 2.43 Å in place of severed ones.", "It moves Cu atoms by up to 2.5 Å, so the values are of a face that has rearranged, and may no longer end as it was cut.", "The atoms of so soft a crystal can stay where the learned potential left them, with forces under the limit, so the outer atoms' moves are unsure."]}, "run_times": {"this_property": ["The learned potential PET-OMat, first guess at the structure, which DFT may not use (10 atoms): 8 s on 4 vCPUs (Intel Xeon).", "The learned potential PET-OMat, screening and relaxations of candidate slabs, 4 runs (at most 112 atoms): from 95 s (1 face) to 13 min (12 faces) on 16 vCPUs (AMD EPYC), summing to 22 min.", "r²SCAN relaxation in a fixed cell, 3 runs (cell with vacuum): from 2.1 min (20 atoms, 63 k-points, 9 steps) to 4.1 min (50 atoms, 18 k-points, 7 steps) on 16 vCPUs (Intel Xeon), summing to 8.8 min.", "r²SCAN single point, 6 runs: from 38 s (20 atoms, 130 k-points, cell with vacuum) to 2.8 min (50 atoms, 39 k-points, cell with vacuum) on 16 vCPUs, summing to 9.9 min.", "Together these used 11 vCPU-hours.", "These runs were for 3 cuts of its faces together."]}}